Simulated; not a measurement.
{"what": "the F 1s, Pt 4f, Hf 4f and O 1s XPS lines at a defect", "defect": "interstitial F", "place": "1.9 Å from the electrode's outer plane at interface 1", "stack": "monoclinic HfO₂(010) between Pt(111) electrodes", "series": ["XPS lines: Interstitials at interface 1, in a stack of monoclinic HfO₂(010) between Pt(111) electrodes, by the element", "XPS lines: Interstitial F at the interface, for monoclinic HfO₂ between electrodes, by the electrode"], "model": "The clean cell has 248 atoms and an area of 107 Å², with sides of 11.0 and 10.2 Å. It repeats the electrode and the oxide with no vacuum, so it's a shorted capacitor with two interfaces, whose outer planes of metal are 21.2 Å apart. The electrode is 5 atomic planes of fcc Pt(111). It's strained by +2.0% and −2.7% in the plane, to fit the oxide, which has r²SCAN's lattice. The oxide has its exact formula, with no further oxygen for the electrode. From interface 1 to 2, its planes of 8 cations have 8, 16, 16, 16, 16, 16, 16 and 8 O atoms before, between and after them. The learned potential PET-MAD annealed its faces from 2200 K, with springs that kept the electrode whole and the layers from mixing. r²SCAN took the lowest of 3 such stacks, tried 28 local disturbances on it (none of the last round lowered it by over 0.06 eV), and relaxed its atoms and period. It is one model, and a real interface has many structures.", "method": "XPS binding energies by ΔSCF in VASP 6.6.1, with plane waves to 420 eV and PAW potentials, in the meta-GGA r²SCAN, the meta-GGA LAK and the GGA PBEsol, each self-consistent. A binding energy is the total energy with one core electron taken from one atom, less the ground state's, with the atoms held. The valence electrons relax about the hole. The hole is spherical and has no spin, and the other core electrons are frozen, so there are no multiplets, spin–orbit splittings, satellites or widths. The structures were relaxed beforehand in our DFT code's r²SCAN. The runs have the one k-point (¼, ¼, 0), 0.2 eV of Gaussian smearing and no spin. The electron goes to the Fermi level, so the cell stays neutral. The hole's periodic images are removed by this study's own model of a Gaussian charge between grounded plates, with the oxide's calculated optical permittivity. The metal's electrons screen the hole, partly on its own atom, whose gain is counted in the bands within about 1 eV of the Fermi level. Holes are made only in the metal and within about 5.5 Å of it, since in so small a cell a further one and its images can pull the oxide's conduction band down to the Fermi level. The defect has the lowest form that a search found near its site, from starts that were built by rule or proposed by learned potentials. It's named as it was built, and its bonds show what it became. Only a few of the added and near atoms have a hole. Most near ones were picked for a bond to an added atom or for the largest change of their potential in our DFT code, so they aren't typical. The Fermi level sets its charge. Its own images are removed by that model too, with the static permittivity and a charge that is fitted to the far atoms' levels. The PAW files are F, Hf_sv_GW, O and Pt_sv_GW. Where mixing didn't settle, a run went on by direct minimisation, and any error from FEXCP is that first try's.", "known_errors": "Against measurements, this study's HSE06 values (r²SCAN's at metals) were off on average by 0.32 eV (28.4%) in 55 shifts of atoms at interfaces or defects (with the right sign in 50 of the 51 of 0.3 eV or more), 0.33 eV (12.1%) in 16 shifts between layers (with the right sign in 16 of the 16 of 0.3 eV or more) and 0.42 eV (42% of a typical shift of 1 eV) in 38 lines counted from another element's or from a metal's Fermi level. Our marks are 25% with nine right signs in ten for each of the first two groups, and 0.5 eV for the third. By those, the first misses. Without GeO₂'s values, whose miss led us to change Ge's PAW file, the first group was 0.29 eV (26.6%) off, and the first misses. 49 more measured values have no calculated one. A measured peak's assignment to a bonding is itself often inferred, and some were measured on another shell, as Ga's and Ge's 3d. Of the shifts in the first two groups, O's 12 were 0.50 eV (32.1%) off. As a test of the frozen core, HSE06's shifts between gas molecules were set against all-electron ΔSCF in PySCF: F 1s was, on average over 9 shifts, 0.05 eV (3%) off, mostly too large; Pt 4f was, in one shift, 0.19 eV (4%) too large; Hf 4f was, on average over 3 shifts, 0.29 eV (21%) too large; O 1s was, on average over 15 shifts, 0.02 eV (1%) off. The oxide's binding energies include this model's interface dipole, and are probably too high: against 18 measurements, such stacks' barriers for electrons in our DFT code's HSE06 were 0.8 eV off on average (25%) with oxidised interfaces and 1.3 eV (42%) with stoichiometric ones, mostly too low. In r²SCAN, in two stacks on Ru, a 4 × 4 mesh of k-points lowered the metal's line by 0.12 to 0.13 eV, which can be most of a metal atom's shift, and six of the oxide's by up to 0.06 eV (6% of a shift of 1 eV). In four stacks, twice the area moved eight of the oxide's lines by −0.07 to +0.12 eV. It raised most those whose hole draws part of an electron into the oxide, as happens where the barrier is low. ", "conventions": "A shift is positive where the binding energy is higher, and counts from a layer's mean line in the clean stack: Pt 4f from that of the electrode and Hf 4f and O 1s from that of the monoclinic HfO₂(010). A mean line is that of the layer's regular inner atoms, with their mean initial state and the mean screening of up to three of them. In the oxide they are those 3 to 5.5 Å from the metal, which screens them more than it would a thick film, and so unevenly that this zero is uncertain by a few tenths of an eV. A shift's initial-state part is that of the core's Kohn–Sham level in the ground state, and its final-state part is the rest, which comes from how the hole is screened. Each binding energy is calculated as a difference from the same line in a gas, and put on an absolute scale by the measured F 1s at 694.23 eV in HF (as given in Huang, J. Chem. Theory Comput., 20, 7990, 2024) and O 1s at 539.9 eV in H₂O (as given in Huang, J. Chem. Theory Comput., 20, 7990, 2024). A shift uses no measured value. Bader charges are our DFT code's, in r²SCAN, without the hole. Atoms keep their numbers in the clean stack. A depth counts from the plane that divides two layers, which an interface's own atoms can lie on either side of. Added atoms follow the last. A change is an atom's binding energy with the defect, less its own in the clean stack. Places in Å count from the defect's centre, with z across the layers.", "mean_lines_of_the_clean_stack": [{"line": "Pt 4f", "layer": "electrode", "inner_atoms": 16, "of_which_a_hole_counts_in_the_mean": 1, "shift_eV": "the zero", "standard_deviation_of_their_initial_state_shifts_in_PBEsol_eV": 0.04}, {"line": "Hf 4f", "layer": "monoclinic HfO₂(010)", "inner_atoms": 11, "of_which_a_hole_counts_in_the_mean": 3, "shift_eV": "the zero", "Hf 4f binding energy from the Fermi level, less that of gaseous HfF₄ from the vacuum, eV": {"r²SCAN": -8.87, "LAK": -8.72, "PBEsol": -8.86}, "standard_deviation_of_their_initial_state_shifts_in_PBEsol_eV": 0.28, "part of the line that is screening by the other layers, in the continuum model, eV": -0.22}, {"line": "O 1s", "layer": "monoclinic HfO₂(010)", "inner_atoms": 32, "of_which_a_hole_counts_in_the_mean": 3, "shift_eV": "the zero", "O 1s binding energy from the Fermi level, eV": {"r²SCAN": 530.21, "LAK": 530.18, "PBEsol": 530.38}, "standard_deviation_of_their_initial_state_shifts_in_PBEsol_eV": 0.23, "part of the line that is screening by the other layers, in the continuum model, eV": -0.31}], "the_same_atoms_in_the_clean_stack": [{"atom": "Pt76", "place": "0.3 Å outside the electrode's outer plane at interface 1", "bonds_angstrom": {"Pt80": 2.687, "Pt72": 2.718, "Pt79": 2.781, "Pt73": 2.808, "Pt75": 2.861, "Pt77": 2.893, "Pt61": 2.952, "Pt58": 2.987, "Pt62": 3.021, "Hf93": 3.132, "Hf90": 3.294}, "bader_charge": -0.34, "Pt 4f shift, eV": {"r²SCAN": -0.15, "LAK": -0.09, "PBEsol": -0.19}, "parts_of_PBEsol's_shift_eV": {"initial_state": -0.53, "final_state": 0.34}}, {"atom": "Hf93", "place": "2.9 Å into the monoclinic HfO₂(010) from the electrode's outer plane at interface 1", "bonds_angstrom": {"O109": 1.994, "O85": 2.046, "O81": 2.071, "O97": 2.126, "O101": 2.313, "O105": 2.426, "Pt76": 3.132}, "bader_charge": 2.63, "Hf 4f shift, eV": {"r²SCAN": -0.3, "LAK": -0.31, "PBEsol": -0.27}, "parts_of_PBEsol's_shift_eV": {"initial_state": 0.1, "final_state": -0.37}, "Hf 4f binding energy from the Fermi level, less that of gaseous HfF₄ from the vacuum, eV": {"r²SCAN": -9.17, "LAK": -9.03, "PBEsol": -9.13}, "its_gain_of_electrons_with_the_hole_in_r²SCAN": 0.11}, {"atom": "O105", "place": "4.1 Å into the monoclinic HfO₂(010) from the electrode's outer plane at interface 1", "bonds_angstrom": {"Hf90": 2.066, "Hf113": 2.201, "Hf117": 2.223, "Hf93": 2.426}, "bader_charge": -1.38, "O 1s shift, eV": {"r²SCAN": 0.21, "LAK": 0.2, "PBEsol": 0.2}, "parts_of_PBEsol's_shift_eV": {"initial_state": 0.31, "final_state": -0.11}, "O 1s binding energy from the Fermi level, eV": {"r²SCAN": 530.42, "LAK": 530.38, "PBEsol": 530.57}, "its_gain_of_electrons_with_the_hole_in_r²SCAN": 0.0}], "with_the_defect": [{"place": "1.9 Å into the monoclinic HfO₂(010) from the electrode's outer plane at interface 1", "new_bonds_angstrom": {"Pt76–F249": 2.24, "Hf90–F249": 2.13, "Hf93–F249": 2.13}, "broken_bonds_angstrom": {"Pt76–Hf90": 3.77, "Pt76–Hf93": 3.67}, "atoms_with_a_hole": [{"atom": "F249", "which": "added", "place": "1.9 Å into the monoclinic HfO₂(010) from the electrode's outer plane at interface 1", "bonds_angstrom": {"Hf93": 2.131, "Hf90": 2.135, "Pt76": 2.243}, "bond_angles_degrees": [114, 119, 123], "bader_charge": -0.77, "F 1s binding energy from the Fermi level, eV": {"r²SCAN": 684.78, "LAK": 684.91, "PBEsol": 684.78}, "its_gain_of_electrons_with_the_hole_in_r²SCAN": -0.02}, {"atom": "Pt76", "which": "bonded to the added F", "place": "0.3 Å into the electrode from the electrode's outer plane at interface 1", "bonds_angstrom": {"F249": 2.243, "Pt62": 2.645, "Pt80": 2.675, "Pt58": 2.686, "Pt61": 2.707, "Pt72": 2.755, "Pt73": 2.808, "Pt79": 2.862, "Pt77": 2.888, "Pt75": 3.018}, "bader_charge": 0.07, "Pt 4f shift, eV": {"r²SCAN": -0.07, "LAK": -0.03, "PBEsol": -0.1}, "parts_of_PBEsol's_shift_eV": {"initial_state": -0.14, "final_state": 0.04}, "change_eV": {"r²SCAN": 0.08, "LAK": 0.06, "PBEsol": 0.1}, "parts_of_PBEsol's_change_eV": {"initial_state": 0.38, "final_state": -0.28}}, {"atom": "Hf93", "which": "bonded to the added F", "place": "3.0 Å into the monoclinic HfO₂(010) from the electrode's outer plane at interface 1", "bonds_angstrom": {"O109": 1.984, "O85": 2.016, "O81": 2.09, "F249": 2.131, "O97": 2.163, "O101": 2.24, "O105": 2.685}, "bader_charge": 2.7, "Hf 4f shift, eV": {"r²SCAN": -0.18, "LAK": -0.17, "PBEsol": -0.16}, "parts_of_PBEsol's_shift_eV": {"initial_state": 0.02, "final_state": -0.18}, "Hf 4f binding energy from the Fermi level, less that of gaseous HfF₄ from the vacuum, eV": {"r²SCAN": -9.05, "LAK": -8.89, "PBEsol": -9.03}, "its_gain_of_electrons_with_the_hole_in_r²SCAN": 0.09, "change_eV": {"r²SCAN": 0.12, "LAK": 0.14, "PBEsol": 0.1}, "parts_of_PBEsol's_change_eV": {"initial_state": -0.08, "final_state": 0.18}}, {"atom": "O105", "which": "2.5 Å from the defect's centre", "place": "4.3 Å into the monoclinic HfO₂(010) from the electrode's outer plane at interface 1", "bonds_angstrom": {"Hf90": 2.094, "Hf117": 2.115, "Hf113": 2.142, "Hf93": 2.685}, "bader_charge": -1.36, "O 1s shift, eV": {"r²SCAN": -0.05, "LAK": -0.05, "PBEsol": -0.05}, "parts_of_PBEsol's_shift_eV": {"initial_state": -0.04, "final_state": -0.01}, "O 1s binding energy from the Fermi level, eV": {"r²SCAN": 530.16, "LAK": 530.13, "PBEsol": 530.33}, "its_gain_of_electrons_with_the_hole_in_r²SCAN": 0.0, "change_eV": {"r²SCAN": -0.26, "LAK": -0.25, "PBEsol": -0.24}, "parts_of_PBEsol's_change_eV": {"initial_state": -0.35, "final_state": 0.11}}], "near_atoms_angstrom": {"F249": [0.0, 0.0, 0.0], "Hf93": [-1.08, 1.5, 1.06], "Hf90": [0.27, -1.98, 0.75], "Pt76": [0.11, 0.35, -2.21], "O105": [-0.39, -0.76, 2.32], "O97": [0.96, 1.45, 1.76], "O86": [-1.78, -1.96, 0.16], "O81": [-2.59, 0.71, -0.15], "O83": [2.83, 0.12, -0.04], "Pt79": [1.31, -2.22, -1.78], "Pt75": [-1.45, -2.21, -1.93], "O104": [1.98, -1.77, 1.96], "Hf89": [2.58, 1.96, 0.64], "Pt72": [-2.64, 0.31, -2.12], "Pt80": [2.78, 0.15, -2.08], "Hf113": [1.42, -0.02, 3.18], "O101": [-2.73, 0.55, 2.24]}, "PBEsol's initial-state changes of the near atoms' lines, with no hole, eV": {"Hf93 4f": -0.08, "Hf90 4f": 0.03, "Pt76 4f": 0.38, "O105 1s": -0.35, "O97 1s": -0.16, "O86 1s": -0.14, "O81 1s": -0.16, "O83 1s": -0.05, "Pt79 4f": -0.15, "Pt75 4f": -0.11, "O104 1s": -0.03, "Hf89 4f": 0.02, "Pt72 4f": -0.11, "Pt80 4f": -0.05, "Hf113 4f": -0.08, "O101 1s": 0.06}}], "agreement_of_the_functionals_on_the_changes": {"margin": 0.1, "all methods": {"on_each_atom's_sign": {"agree": 1, "disagree": 0, "too_close_to_tell": 2}, "on_each_pair's_order": {"agree": 2, "disagree": 0, "too_close_to_tell": 1}}, "LAK against r²SCAN": {"on_each_atom's_sign": {"agree": 2, "disagree": 0, "too_close_to_tell": 1}, "on_each_pair's_order": {"agree": 2, "disagree": 0, "too_close_to_tell": 1}, "mean_difference": 0.00333, "mean_absolute_difference_as_percent_of_the_mean_size": 10.9, "mean_absolute_difference_in_changes_between_atoms_as_percent_of_their_mean_size": 10.5}, "PBEsol against r²SCAN": {"on_each_atom's_sign": {"agree": 1, "disagree": 0, "too_close_to_tell": 2}, "on_each_pair's_order": {"agree": 2, "disagree": 0, "too_close_to_tell": 1}, "mean_difference": 0.00667, "mean_absolute_difference_as_percent_of_the_mean_size": 13.0, "mean_absolute_difference_in_changes_between_atoms_as_percent_of_their_mean_size": 10.5}}, "median minutes for one hole on 32 CPUs, with each functional starting from the last one's orbitals": {"PBEsol": 23.6, "r²SCAN": 18.3, "LAK": 22.8}, "run_times": ["single points of the ground state in VASP, in PBEsol, then r²SCAN, then LAK, 2 runs (248 to 249 atoms): 3,243 to 4,120 s each on 32 vCPUs (AMD EPYC).", "single points with a core hole in VASP, in PBEsol, then r²SCAN, then LAK, 14 runs (248 to 249 atoms): 2,616 to 5,925 s each on 32 vCPUs (AMD EPYC, Intel Xeon)."]}